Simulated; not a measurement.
{"formula": "Rb3LaF6", "space_group": "C2/m", "property": "band gap", "method": {"name": "HSE06, without phonons or spin–orbit coupling, but for the values that name the coupling", "program": "dft"}, "notes": ["Coordinates of k are in the reciprocal axes of the conventional cell."], "structure": {"cell": {"a": 11.75, "b": 6.83, "c": 6.876, "beta": 124.61}, "sites": [["Rb", "2a", 0, 0, 0], ["Rb", "4i", 0.2479, 0, 0.7198], ["La", "2d", 0, 0.5, 0.5], ["F", "4i", 0.2792, 0, 0.1503], ["F", "8j", 0.0754, 0.2653, 0.3516]], "relaxed_in": "r²SCAN", "starting_structure": "a calculated one from the Alexandria database"}, "values": {"band_gap_eV": 7.8, "gap_type": "direct", "valence_top_at": "Γ", "conduction_bottom_at": "Γ", "least_direct_gap_eV": 7.8, "band_gap_with_spin_orbit_eV": 7.76}, "ground_state": {"method": "r²SCAN", "program": "dft", "energy_above_hull_meV_per_atom": 55, "band_gap_eV": 6.57, "magnetic_order": "none"}, "notes_on_the_results": {"notes": ["The valence bands are as high at the zone-boundary point k = (1, 0, 0), to within 0.01 eV.", "The gap with spin–orbit coupling is HSE06's, less the 0.04 eV that the coupling takes from the gap in r²SCAN on this structure.", "The remaining notes are on the crystal's structure and ground state.", "Another structure of this formula, one from Alexandria in space group P2_1/c, lies 11 meV per atom below the crystal."], "on_the_method": {"known_error": "In our tests on 19 halides to which it gave over 6 eV, HSE06 was 2 eV narrower than the measured gap on average."}}, "run_times": {"this_property": ["HSE06 single point with band energies (10 atoms, 3×3×3 k-mesh, bands at 6 k-points): 13 s on 16 vCPUs (Intel Xeon).", "r²SCAN+SOC single point with band energies (10 atoms, 48 k-points, with a search for the band edges over many further k-points): 19 s on 16 vCPUs (Intel Xeon).", "Together these used 8.5 vCPU-minutes.", "Of these, the runs added for a study of the band edges with spin–orbit coupling (methods run: r²SCAN+SOC) used 5.1 vCPU-minutes.", "A calculation may also rest on runs that weren't added for it."]}}